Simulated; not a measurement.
{"formula": "Sb3SeI7", "space_group": "P3m1", "property": "Mössbauer parameters", "of": {"nucleus": "121Sb"}, "method": {"name": "r²SCAN+rVV10", "program": "dft", "known_error": "In our tests its isomer shifts missed 16 measured ones by 0.5 mm/s on average, and its quadrupole couplings missed 83 measured ones of various elements, three of them Sb's, by 10% in the median."}, "notes": ["The parameters are for atoms at rest. Velocities are for the γ ray of 37.13 keV. The coupling is eQVzz, for the ground level's tabulated quadrupole moment Q of −543 mb (Stone, IAEA, INDC(NDS)-0833, 2021).", "The isomer shift is against InSb, from the density at the nucleus by a straight line that is fitted to the measured shifts of 16 sites. In our tests that line put InSb itself at +0.47 mm/s, and not at zero. How well it ranks similar crystals hasn't been tested.", "Spin–orbit coupling is left out, which can move the gradients at and beside Sb and I. In our tests it moved some heavy elements' by next to nothing, and Bi's in Bi₂Se₃ by over half.", "The remaining notes are on the crystal's structure and ground state.", "The gap of a halide in r²SCAN+rVV10 is typically 25 to 35% too narrow, by our tests.", "With spin–orbit coupling a gap in r²SCAN+rVV10 is usually too narrow, so it needn't be nearer the real one than the gap without."], "structure": {"cell": {"a": 8.45, "c": 6.867}, "sites": [["Sb", "3d", 0.1591, 0.8409, 0], ["Se", "1a", 0, 0, 0.2183], ["I", "1b", "1/3", "2/3", 0.7219], ["I", "3d", 0.5041, 0.4959, 0.2512], ["I", "3d", 0.8332, 0.1668, 0.7293]], "relaxed_in": "r²SCAN+rVV10", "starting_structure": "a calculated one from the Alexandria database"}, "values": {"sites": {"Sb": {"isomer_shift_mm_per_s": -8.21, "quadrupole_coupling_mm_per_s": 2.46, "Vzz_1e21_V_per_m2": -5.61, "asymmetry": 0.11, "Vzz_axis": "towards a neighbouring Se"}}}, "ground_state": {"method": "r²SCAN+rVV10", "program": "dft", "energy_above_hull_meV_per_atom": 16, "magnetic_order": "none"}, "notes_on_the_results": {"notes": ["By Löwdin's projections, Sb's valence shell holds 1.97 s and 2.44 p electrons, of which the p orbital along the axis of Vzz holds 0.82 electrons, and the two across it 0.81 each on average. These counts move charge from anions to cations, so they compare only between sites with like neighbours, and to about 0.03 electron. In our tests an imbalance of under 0.2 electron followed the gradient poorly. In a few test crystals an s electron was worth about −19 mm/s of shift, and a p electron +1."]}, "run_times": {"this_property": ["r²SCAN+rVV10 single point with electric field gradients (11 atoms, 150 k-points): 54 s on 4 vCPUs (Intel Xeon).", "r²SCAN+rVV10 single point (11 atoms, 150 k-points): 62 s on 4 vCPUs (Intel Xeon).", "Together these used 7.7 vCPU-minutes."]}}